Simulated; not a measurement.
{"formula": "CaTi2F10", "space_group": "C2", "property": "surface energy and band edges", "of": {"face": "(0 0 1)", "termination": "half a plane of CaF, with F at 0.95 Å beneath it as cut"}, "method": {"name": "r²SCAN on a slab", "program": "dft"}, "notes": ["The cut leaves half of one plane on each side, and a face that ends in a whole plane can have very different values.", "The cut breaks 10.1 Ca–F (2.23 to 2.33 Å) and 3.4 Ti–F (2.00 Å) bonds per nm², for the two new faces together.", "The slab is bare and stoichiometric. A learned potential (PET-OMat) chose its cut and starting positions, from which r²SCAN relaxed it.", "The remaining notes are on the crystal's structure and ground state.", "The gap of a halide in r²SCAN is typically 25 to 35% too narrow, by our tests."], "caution": "Some of these results are doubtful; see the notes after them.", "values": {"surface_energy_J_per_m2": null, "ionisation_energy_eV": null, "electron_affinity_eV": null}, "structure": {"cell": {"a": 9.067, "b": 6.547, "c": 7.738, "beta": 117.09}, "sites": [["Ca", "2a", 0, 0, 0], ["Ti", "4c", 0.0096, 0.4609, 0.258], ["F", "2a", 0, 0.3993, 0], ["F", "2b", 0, 0.5029, 0.5], ["F", "4c", 0.0189, 0.7309, 0.1954], ["F", "4c", 0.0181, 0.181, 0.7515], ["F", "4c", 0.2275, 0.44, 0.3844], ["F", "4c", 0.2238, 0.4902, 0.862]], "relaxed_in": "r²SCAN", "starting_structure": "a calculated one from the Materials Project", "slab": {"atoms": 52, "thickness_A": 13.8, "surface_cell": {"a": 6.55, "b": 9.07, "gamma": 90.0}}}, "ground_state": {"method": "r²SCAN", "program": "dft", "energy_above_hull_meV_per_atom": 38, "magnetic_order": "none"}, "notes_on_the_results": {"notes": ["More than 3.5 Å below the face, neighbouring atoms move 0.5 Å against each other as the slab relaxes, so it may no longer be a piece of this crystal. So its figures are unreliable, and none is given as a value.", "The remaining notes are on the crystal's structure and ground state.", "The crystal lies 38 meV per atom above another structure of this formula, one from our own calculations in space group Pban."], "on_the_method": {"known_error": "None applies, since it gives no value."}}, "run_times": {"this_property": ["The learned potential PET-OMat, first guess at the structure, which DFT may not use (13 atoms): 14 s on 4 vCPUs (AMD EPYC).", "The learned potential PET-OMat, screening and relaxations of candidate slabs, 4 runs (at most 128 atoms): from 2.0 min (1 face) to 12 min (13 faces) on 16 vCPUs (AMD EPYC), summing to 22 min.", "r²SCAN relaxation in a fixed cell, 7 runs (cell with vacuum): from 44 s (52 atoms, 6 k-points, 12 steps) to 2.6 min (117 atoms, 3 k-points, 9 steps) on 16 vCPUs (Intel Xeon), summing to 9.3 min.", "r²SCAN single point, 10 runs: from 13 s (26 atoms, 30 k-points) to 1.8 min (104 atoms, 6 k-points, cell with vacuum) on 16 vCPUs, summing to 7.8 min.", "r²SCAN single point, 5 runs: from 31 s (13 atoms, 72 k-points) to 66 s (26 atoms, 48 k-points) on 4 vCPUs (Intel Xeon), summing to 4.0 min.", "r²SCAN single point with band energies, 3 runs (cell with vacuum): from 50 s (78 atoms, 12 k-points, bands at 14 k-points) to 6.4 min (117 atoms, 8 k-points, bands at 14 k-points) on 16 vCPUs, summing to 8.8 min.", "r²SCAN single point with band energies, 2 runs (13 atoms, bands at 1 k-point): 16 s (36 k-points) and 18 s (45 k-points) on 4 vCPUs (Intel Xeon).", "HSE06 single point with band energies (13 atoms, 36 k-points, bands at 1 k-point): 18 s on 16 vCPUs (Intel Xeon).", "HSE06 single point, 3 runs (cell with vacuum): from 32 s (39 atoms, 4 k-points) to 1.9 min (78 atoms, 2 k-points) on 16 vCPUs (Intel Xeon), summing to 3.7 min.", "Together these used 14 vCPU-hours.", "These runs were for 5 cuts of its faces together."]}}